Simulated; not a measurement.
{"formula": "La3Pt2Si4", "space_group": "C2/m", "property": "orbital make-up of the electronic states", "method": {"name": "r²SCAN, with Löwdin's projections of the states", "program": "our DFT code", "known_error": "In our tests on 61 crystals, our DFT code and VASP agreed within 0.05 eV on a centre and 1 point on a share nine times in ten, but another choice of orbitals often changes a share by 10 to 60% of itself, and typically moves a centre by 0.1 eV, or by 0.3 for an early metal's d and 0.7 for a metal's p."}, "notes": ["Our DFT code projects the states on free atoms' orbitals, made orthogonal by Löwdin's method, and our own script averages over energy, so counts and shares are approximate.", "A shell's centre is the mean energy of the middle 80% of its filled states, over all its element's atoms, and its marks are the means around their 10% and 90% points. Its count includes its share of the bonds, so a formally empty shell has one too.", "Energies are from the Fermi level, and states are counted down to −12 eV, or −17 for La 5d and Si 3p. A shell may have gaps between its marks, so its centre is a mean and needn't be a level. Weight in a distant band can pull a mark far out, and the centre too.", "Densities of states are of both spins, and are converged to about 5%, except beside narrow peaks and in dips. Those at the Fermi level are averaged over about 0.1 eV, so beside a steep edge they take in its tail.", "The rest of the states lies in shells that aren't named, such as most elements' outer s, or in no orbital, as between the atoms. Most metals' empty p shells aren't projected on, so their neighbours' counts and shares take in part of that weight.", "The d shell of La is wide enough to take in part of the neighbours' states, so its weight in the filled states and at the Fermi level can be too high.", "The f shell of La is empty in the free atom, so its count is mixed in from other states, and its weight in the filled states and at the Fermi level depends much on the projection.", "These states are calculated without spin–orbit coupling, which would split Pt 5d."], "structure": {"cell": {"a": 11.467, "b": 4.182, "c": 8.459, "beta": 98.58}, "sites": [["La", "2a", 0, 0, 0], ["La", "4i", 0.3345, 0, 0.3359], ["Pt", "4i", 0.3919, 0, 0.7225], ["Si", "4i", 0.0517, 0, 0.3854], ["Si", "4i", 0.2753, 0, 0.9352]], "relaxed_in": "r²SCAN", "starting_structure": "a calculated one from the Alexandria database"}, "values": {"filled_shells": {"La 5d": {"electrons_per_atom": 2.1, "centre_eV": -2.47, "lower_mark_eV": -7.4, "upper_mark_eV": -0.3}, "La 4f": {"electrons_per_atom": 0.2, "centre_eV": -1.89, "lower_mark_eV": -5.2, "upper_mark_eV": -0.2}, "Pt 5d": {"electrons_per_atom": 8.9, "centre_eV": -3.76, "lower_mark_eV": -5.3, "upper_mark_eV": -2.0}, "Si 3p": {"electrons_per_atom": 2.9, "centre_eV": -2.93, "lower_mark_eV": -6.6, "upper_mark_eV": -0.6}}, "states_at_the_fermi_level_per_eV_per_atom": 0.45, "mean_states_per_eV_per_atom_in_ranges_from_the_fermi_level": {"−1.5 to 0 eV": 0.61, "−0.3 to 0 eV": 0.64, "0 to 0.3 eV": 0.41, "0 to 1.5 eV": 0.41}, "shares_at_the_fermi_level_percent": {"La 5d": 43, "Si 3p": 30, "Pt 5d": 12, "La 4f": 5, "the rest": 11}, "states_at_the_fermi_level_per_eV_per_atom_of_its_element": {"La 5d": 0.58, "La 4f": 0.064, "Pt 5d": 0.24, "Si 3p": 0.31}}, "ground_state": {"method": "r²SCAN", "program": "our DFT code", "energy_above_hull_meV_per_atom": 19, "magnetic_order": "none"}, "notes_on_the_results": {"notes": ["Within 1.5 eV of the Fermi level the density of states, per eV and atom and averaged over about 0.1 eV, is highest (0.82) at −0.80 eV. It stays above half of that from −2.12 to +0.08 eV, which reaches beyond those 1.5 eV. Within 1.5 eV of the Fermi level it is lowest (0.27) at +1.30 eV."]}, "run_times": {"this_property": ["Our DFT code, r²SCAN single point with density of states (9 atoms, 405 k-points, 2,312-point k-mesh for the density of states): 46 s on 16 vCPUs (AMD EPYC)."]}}